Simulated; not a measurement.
{"formula": "SrRh2SiAs", "space_group": "I4mm", "property": "optical response and colour of a metal", "method": {"name": "r²SCAN", "program": "dft", "known_error": "In our tests on 21 metals, its reflectance near 633 nm missed the measured one by 4 percentage points in the median, but by 19 to 28 in copper, TiN and AuAl₂, and in an earlier test by 38 in VN."}, "notes": ["The spectrum is that of independent particles, without local fields or spin–orbit coupling. The free electrons' damping isn't calculated, but taken as 0.1 eV. The transitions between bands are smeared by 0.1 eV, and their lifetimes, which would smooth peaks and dips, are left out.", "A reflectance is a flat surface's at normal incidence, and the colour is that of its mirror reflection in daylight. They and ε are means over polarisations. The film is free-standing and has that mean ε, and the sunlight is AM1.5G. The sphere is far smaller than the wavelength, and a value for a range is a mean over photon energy.", "The lowest plasmon is taken as the first energy at which ε₁ rises through zero with an ε₂ under 2, or under 5 if that zero is sharp. The strongest peak of energy loss can lie far higher. Over 8 eV ε₁ often grazes zero, so the plasmon can be many eV wide, and another zero could have counted. Its energy hasn't been tested against measurement."], "structure": {"cell": {"a": 4.137, "c": 10.796}, "sites": [["Sr", "2a", 0, 0, 0], ["Rh", "4b", 0, 0.5, 0.2465], ["Si", "2a", 0, 0, 0.6414], ["As", "2a", 0, 0, 0.3754]], "relaxed_in": "r²SCAN", "starting_structure": "a calculated one from the Open Quantum Materials Database"}, "values": {"unscreened_plasma_energy_of_free_electrons_eV": 3.43, "least_unscreened_plasma_energy_over_polarisations_eV": 3.31, "polarisation_of_plasmon_and_onset": "none, as they are those of the mean ε", "lowest_plasmon_eV": 15.94, "interband_onset_eV": null, "reflectance_percent": {"450 nm": 44, "550 nm": 45, "633 nm": 50, "650 nm": 51}, "permittivity_at_633_nm": {"ε1": 1.2, "ε2": 17}, "interband_ε2": {"0.5 eV": 40, "0.75 eV": 27, "1 eV": 22, "1.25 eV": 16, "1.5 eV": 15, "2 eV": 16, "3 eV": 10, "5 eV": 6.2}, "colour_CIELAB": {"L*": 74, "a*": 2, "b*": 3, "C*": 4}, "sunlight_absorbed_by_an_opaque_piece_percent": 49, "daylight_through_a_10_nm_film_percent": 31, "width_of_hyperbolic_range_eV": 0.0, "absorption_of_a_small_sphere_in_water_um2_per_um3": {"400 to 700 nm": 18, "700 to 1350 nm": 6.2}, "mean_interband_ε2_from_800_to_2500_nm": 23}, "ground_state": {"method": "r²SCAN", "program": "dft", "energy_above_hull_meV_per_atom": 50, "magnetic_order": "none"}, "notes_on_the_results": {"notes": ["The free electrons' plasma energy is 3.43 eV (3.3 across c and 3.7 along c). The mean ε₁ first rises through zero at 1.24 eV, but with an ε₂ of 17 that is too damped to count as a plasmon. The lowest zero that is sharp, or has little loss, is the plasmon at 15.94 eV.", "Up to 8 eV, the mean ε₂ of the transitions between bands has local peaks of 40 at 0.5 eV and 21 at 1.8 eV. It is already over 1 at 0.3 eV, the lowest energy that is looked at, so no onset is given. A clear window, in which it stays under 1 just above the plasmon, is looked for only where the plasmon lies under 5 eV.", "At 633 nm, by axis, ε is 2.4 + 19i across c and −1.4 + 11i along c. Depending on the polarisation, it reflects 51% across c and 46% along c, a contrast of 5 points.", "The absorption of a small sphere of it in water has no strong, clear peak between 0.5 and 5 eV, but rises to 58 μm² per μm³ by 5 eV. The sphere's plasmon needs ε₁ near −3.5 and a small ε₂.", "From 3.26 eV to 4.95 eV, ε₁ is negative for one polarisation and positive for another, and that is the widest of several such stretches. But to count as hyperbolic it has to be larger in size than ε₂ in both, and no such range is 0.05 eV wide. Within that stretch it comes nearest at 4.00 eV, where ε is −2.4 + 7.6i across c and 3.4 + 6.0i along c."]}, "run_times": {"this_property": ["r²SCAN single point with independent-particle optics (5 atoms, 800 k-points, 400-point k-mesh for the optics, 75 bands, k·p interpolation between the k-points): 55 s on 4 vCPUs (AMD EPYC)."]}}